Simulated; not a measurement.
{"material": "amorphous Ni₅₀B₃₃Mo₁₇", "nominal_atomic_percent": {"B": 33.0, "Mo": 17.0, "Ni": 50.0}, "how_its_cells_were_made": "The learned potential PET-MAD-S 1.6 cooled 6 melts of about 100 atoms (starting temperature 3000 to 3500 K) at 81 to 96 K/ps, with its pressure corrected to DFT's, to 45% of their starting temperature, and then to 300 K in a few ps. VASP, in r²SCAN at one k-point, without spin, then relaxed each glass's atoms and volume at 0 K. So fast a quench leaves more disorder than a real glass has, and the composition may really crystallise or unmix.", "cell": "Number 4 of 6. One cell's values scatter about the glass's.", "atoms_in_the_cell": {"B": 34, "Mo": 17, "Ni": 51}, "structure": {"method": "A learned potential's quench, relaxed in r²SCAN by VASP.", "cubic_cell_side_angstrom": 9.998, "positions_angstrom": {"B": [[8.85, 6.66, 6.17], [7.37, 8.8, 9.49], [5.51, 3.53, 3.76], [0.5, 2.97, 3.46], [8.94, 0.13, 2.17], [0.55, 7.12, 2.05], [8.41, 9.79, 6.07], [3.94, 0.33, 6.71], [2.38, 7.5, 6.31], [5.78, 7.8, 2.14], [3.28, 2.98, 5.67], [3.85, 9.91, 4.93], [9.85, 4.09, 0.48], [0.38, 2.42, 0.17], [6.74, 4.35, 5.03], [5.65, 4.47, 0.48], [5.29, 6.06, 9.68], [5.59, 7.54, 6.16], [2.46, 5.92, 8.12], [9.07, 4.95, 9.1], [3.13, 1.53, 2.73], [0.93, 9.92, 4.6], [9.45, 7.22, 4.3], [8.11, 1.17, 4.97], [9.78, 5.59, 5.16], [3.51, 6.25, 3.65], [6.2, 1.4, 0.41], [5.28, 4.36, 7.73], [6.78, 6.3, 2.62], [2.0, 5.21, 3.79], [7.03, 2.14, 8.76], [4.55, 1.09, 9.94], [1.72, 9.93, 9.87], [9.72, 2.79, 6.98]], "Mo": [[5.14, 9.89, 3.01], [9.98, 5.12, 2.92], [8.8, 3.33, 4.83], [4.72, 2.7, 1.7], [1.22, 3.9, 5.56], [8.66, 6.99, 8.42], [0.89, 6.12, 9.89], [1.83, 3.44, 1.75], [3.47, 4.74, 9.93], [8.34, 0.83, 0.06], [3.56, 7.47, 9.68], [5.98, 0.22, 8.34], [7.07, 1.55, 2.65], [1.43, 8.31, 8.32], [5.91, 9.94, 5.6], [9.41, 8.47, 0.48], [1.12, 3.86, 8.52]], "Ni": [[2.33, 1.78, 6.96], [0.61, 1.07, 8.67], [5.21, 9.03, 0.46], [3.33, 0.16, 8.64], [2.66, 2.21, 9.65], [4.0, 7.88, 4.86], [9.98, 8.45, 5.85], [3.31, 3.94, 7.5], [3.51, 4.02, 3.78], [0.77, 0.82, 1.38], [3.04, 5.72, 5.62], [5.2, 2.88, 9.08], [1.54, 7.11, 4.29], [8.8, 3.0, 8.78], [7.17, 3.22, 0.59], [6.78, 7.07, 0.57], [1.93, 1.84, 4.31], [6.4, 7.81, 4.06], [7.98, 1.48, 7.03], [4.93, 5.79, 1.87], [4.44, 6.08, 7.62], [8.44, 5.47, 0.92], [6.52, 2.33, 5.04], [8.1, 9.38, 4.1], [6.9, 3.49, 7.12], [0.24, 8.83, 3.1], [6.08, 7.64, 8.35], [4.03, 8.4, 7.22], [7.52, 8.09, 6.37], [0.13, 1.01, 6.1], [4.8, 2.06, 6.85], [3.82, 7.87, 2.36], [8.91, 9.42, 7.98], [9.21, 2.78, 1.89], [7.24, 9.17, 1.72], [4.36, 1.88, 4.36], [7.9, 5.85, 4.42], [0.89, 6.24, 6.85], [2.21, 9.49, 5.99], [7.01, 4.3, 2.77], [8.48, 7.31, 2.57], [6.65, 5.85, 6.52], [3.25, 0.35, 1.18], [5.38, 5.76, 4.21], [9.01, 4.76, 7.02], [9.7, 1.16, 3.67], [6.88, 5.09, 8.93], [4.93, 4.12, 5.78], [2.52, 9.67, 3.42], [2.34, 6.03, 2.0], [1.8, 8.41, 1.17]]}}, "density": {"method": "The volume that VASP's r²SCAN gave after the learned potential's quench.", "known_error": "Against 31 measured amorphous metals it was 3% high on average, and its root-mean-square error in a change was 9%.", "g_per_cm3": 8.29}, "resistivity": {"method": "Calculated by the Kubo–Greenwood formula, in r²SCAN without spin, by our plane-wave PAW DFT code, at 500 eV on a shifted 3×3×3 mesh. The formula's delta function is broadened to a half-width of 0.1 eV at 1/e of its height. The conductivity is averaged over the axes. The structure is VASP's relaxed one, with no thermal motion, so the temperature enters only by the Fermi function. Spin–orbit coupling, localisation beyond the cell, and a real sample's impurities, voids and surfaces are left out.", "known_error": "It narrowly missed our bar on 93 measured amorphous metals with under 40% of Mn, Fe and Co. It was about 10% low on average, and the root-mean-square error of the logarithm was 26% (32% among films), against 53% for one constant. By a split made afterwards, the 71 that are based on transition metals give 21% against 28%, with 83% of clearly different pairs in the right order, where our bar is 85%. All ten that measure over 300 µΩ cm came out at 0.4 to 0.7 of that. Only one of the 93 held nitrogen, and none was a boride or phosphide of an early transition metal.", "at_300_k_microohm_cm": 152.0, "at_other_broadenings_microohm_cm": {"0.05 eV": 151.0, "0.2 eV": 153.0, "0.4 eV": 150.0}, "notes_on_the_results": {"cautions": ["Among the checked alloys that were calculated at 100 to 200 µΩ cm, one constant did as well as this method (22%), so a small difference from another such alloy may not be real."]}}, "density_of_states": {"method": "Our sums over the same levels, in r²SCAN without spin, by our plane-wave PAW DFT code, each broadened by exp(−x²/s²) with s = 0.15 eV, and counting both spins.", "known_error": "It wasn't checked against measurements. A measured Sommerfeld coefficient is larger than the bare one, by the electrons' coupling to vibrations and spins.", "at_the_fermi_level_per_ev_and_atom": 0.6}, "run_times": ["r²SCAN ground state and Kubo–Greenwood sums in our DFT code (102 atoms): 132 s on 16 vCPUs (AMD EPYC)."]}